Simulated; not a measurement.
{"formula": "HfZrZn17", "space_group": "R3m", "property": "orbital make-up of the electronic states", "method": {"name": "r²SCAN, with Löwdin's projections of the states", "program": "our DFT code", "known_error": "In our tests on 61 crystals, our DFT code and VASP agreed within 0.05 eV on a centre and 1 point on a share nine times in ten, but another choice of orbitals often changes a share by 10 to 60% of itself, and typically moves a centre by 0.1 eV, or by 0.3 for an early metal's d and 0.7 for a metal's p."}, "notes": ["Our DFT code projects the states on free atoms' orbitals, made orthogonal by Löwdin's method, and our own script averages over energy, so counts and shares are approximate.", "A shell's centre is the mean energy of the middle 80% of its filled states, over all its element's atoms, and its marks are the means around their 10% and 90% points. Its count includes its share of the bonds, so a formally empty shell has one too.", "In our tests against measurement (in arXiv:1505.05245 and arXiv:2007.11150), r²SCAN put the d states of Zn and Cd 1.6 to 3.2 eV too high.", "Energies are from the Fermi level, and states are counted down to −17 eV. A shell may have gaps between its marks, so its centre is a mean and needn't be a level. Weight in a distant band can pull a mark far out, and the centre too.", "Densities of states are of both spins, and are converged to about 5%, except beside narrow peaks and in dips. Those at the Fermi level are averaged over about 0.1 eV, so beside a steep edge they take in its tail.", "These states are calculated without spin–orbit coupling, which would split Hf 5d."], "caution": "Some of these results are doubtful; see the notes after them.", "structure": {"cell": {"a": 8.693, "c": 12.743}, "sites": [["Hf", "3a", 0, 0, -0.0001], ["Zr", "3a", 0, 0, 0.3319], ["Zn", "3a", 0, 0, 0.566], ["Zn", "3a", 0, 0, 0.7679], ["Zn", "9b", 0.1598, 0.8402, 0.1508], ["Zn", "9b", 0.1658, 0.8342, 0.4988], ["Zn", "9b", 0.1718, 0.8282, 0.8485], ["Zn", "18c", 0.0009, 0.3034, 0.666]], "relaxed_in": "r²SCAN", "starting_structure": "a calculated one from the Alexandria database"}, "values": {"filled_shells": {"Hf 5d": {"electrons_per_atom": 3.9, "centre_eV": -2.22, "lower_mark_eV": -6.6, "upper_mark_eV": -0.5}, "Zr 4d": {"electrons_per_atom": 3.9, "centre_eV": -2.02, "lower_mark_eV": -6.1, "upper_mark_eV": -0.4}, "Zn 3d": {"electrons_per_atom": 10.0, "centre_eV": -8.06, "lower_mark_eV": -8.9, "upper_mark_eV": -7.4}}, "states_at_the_fermi_level_per_eV_per_atom": 0.22, "mean_states_per_eV_per_atom_in_ranges_from_the_fermi_level": {"−1.5 to 0 eV": 0.29, "−0.3 to 0 eV": 0.21, "0 to 0.3 eV": 0.2, "0 to 1.5 eV": 0.29}, "shares_at_the_fermi_level_percent": {"Zr 4d": 23, "Hf 5d": 21, "Zn 3d": 2, "the rest": 53}, "states_at_the_fermi_level_per_eV_per_atom_of_its_element": {"Hf 5d": 0.88, "Zr 4d": 0.97, "Zn 3d": 0.006}}, "ground_state": {"method": "r²SCAN", "program": "our DFT code", "energy_above_hull_meV_per_atom": 11, "magnetic_order": "none"}, "notes_on_the_results": {"notes": ["Within 1.5 eV of the Fermi level the density of states, per eV and atom and averaged over about 0.1 eV, is highest (0.52) at the upper end of that range. Within 1.5 eV of the Fermi level it is lowest (0.19) at −0.25 eV.", "The rest of the states lies in shells that aren't named, such as most elements' outer s, or in no orbital, as between the atoms. At the Fermi level it is so large that the named shells are a poor description. Most metals' empty p shells aren't projected on, so their neighbours' counts and shares take in part of that weight."]}, "run_times": {"this_property": ["Our DFT code, r²SCAN single point with density of states (19 atoms, 6×6×6 k-mesh, 10×10×10 k-mesh for the density of states): 67 s on 16 vCPUs (AMD EPYC)."]}}